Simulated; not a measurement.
{"material": "amorphous SiO₂/largely crystalline HfO₂ with an oxide layer of 50% Mg and 50% Y", "family": "dipole layers between amorphous silica and largely crystalline hafnia", "design": {"dopant": "Mg", "codopant": "Y", "share": 50}, "added_cations_1e14_per_cm2": {"Mg": 3.63, "Y": 3.63}, "method": "Learned potentials made this structure. NEP89 quenched the two films, and PET-MAD relaxed them, and then, with every mass set to 25 u, melted the middle of the stack at 5000 K, held it at 3200 K for 4.5 ps, cooled it to 1400 K in 9 ps and then to 100 K, and relaxed it. r²SCAN at 500 eV (PAW, Γ point, dipole correction) then relaxed it for up to 12 steps, towards 0.12 eV/Å. Atoms tagged 0 stayed where the potentials put them, and those tagged 2 moved as one body. The undoped stacks' and crystalline oxides' values were calculated beforehand in the DFT code, with the same PAW files. A threshold shift is the vacuum step of a blank, which is the same stack with a layer of HfO₂, less this stack's.", "check_against_measurements": "This method missed its check: for six elements, differences between mean shifts were 0.32 V off, where 0.25 was allowed and predicting no change gives 0.44. That supports a large change's direction, and not its size. The other quantities are unchecked. Measured with Y alone, in other stacks: −0.14 V for 0.1 nm of its oxide, and −0.22 V for 0.7 nm (Zheng et al., IEEE Transactions on Electron Devices, 2022).", "limits": "There is no silicon channel, gate metal or fixed charge, and the layer was put at the interface by hand. The potentials have no explicit long-range electrostatics. PET-MAD's energies favour large dipoles more than r²SCAN's do, so it probably exaggerates differences between layers. The slab's free faces can set its gap. The melt's height is fixed by an assumed volume for each oxide, which the added thickness mostly repeats.", "note": "This is one small glass. Its step scatters from glass to glass by 0.6 to 1.2 V, depending on the layer, so only the mean of many is a prediction. A state's shares are as the DFT code divides it among the atoms, and another division would give other shares.", "zero_of_the_shifts": "The blank only adds HfO₂ to HfO₂, which should shift nothing, yet its vacuum step lies 0.26 ± 0.05 V from that of the stack with no layer, for an unknown cause. So the zero of these shifts is unsure by about that much, and those from the blank were mostly more negative than the measured ones.", "threshold_shift_of_all_cells_V": {"mean": -0.422, "standard_error": 0.072, "cells": 128, "mean_from_the_stack_with_no_layer": -0.158}, "r2SCAN": {"vacuum_step_hafnia_less_silica_eV": -1.077, "slab_gap_eV": 4.371, "highest_filled_state_shares": {"O": 0.95, "Si": 0.0, "Hf": 0.05, "Y": 0.0, "Mg": 0.0}, "lowest_empty_state_shares": {"O": 0.45, "Si": 0.01, "Hf": 0.5, "Y": 0.03, "Mg": 0.01}, "threshold_shift_V": -0.568, "largest_force_left_eV_per_angstrom": 0.09, "dopants": {"Mg": {"effective_coordination_number": 3.97, "oxygen_bond_angstrom": 1.999, "share_of_its_oxygens_on_Si": 0.87, "share_of_its_oxygens_on_Hf": 0.33}, "Y": {"effective_coordination_number": 5.17, "oxygen_bond_angstrom": 2.27, "share_of_its_oxygens_on_Si": 0.59, "share_of_its_oxygens_on_Hf": 0.53}}, "Si_O_Si_bridges": 39, "oxygens_on_one_Si": 19, "O_O_bonds": 0}, "structure_from_the_learned_potentials": {"cell_angstrom": [10.5, 10.5, 29.0], "elements": "O O O O O O Si Si Si O O O Si O Si Si Si Si O O O O O Si O O O Si O O Si O O O Si O O O Si O O Si O O O O O Si Si O Si O O O O O Si O O Si O Si O Si Si Si O O Si O O O O Hf Hf O Hf Hf O O Hf O O O Hf O O O O O O O Hf O Hf O O O O O Hf Hf O O O Hf Hf Hf O Hf O Hf O O O Hf O Hf O O O O O Hf O O O O O Hf O O Hf O Hf O O O Hf O O Hf Hf O O Y Y O Mg O O Y Mg O Mg O O Mg Y O O O", "tags": "110011000000110100011000011101011011011011000001000010111000010101010111122221121222212121222121212221222112111121121212212111122212111111112212111111111111111111", "positions_angstrom": [[1.343, 6.629, 11.285], [3.735, 5.78, 11.177], [2.245, 6.961, 6.159], [9.739, 0.756, 5.372], [0.595, 4.04, 10.799], [6.729, 9.966, 10.524], [4.377, 3.445, 6.94], [8.325, 4.834, 6.721], [2.793, 5.748, 7.087], [3.972, 4.904, 6.308], [1.731, 2.239, 9.01], [9.006, 8.667, 5.7], [3.752, 9.639, 11.311], [5.952, 7.852, 17.398], [6.05, 4.673, 8.948], [7.852, 9.981, 11.682], [5.438, 9.182, 6.777], [8.047, 7.608, 6.497], [8.058, 1.578, 7.143], [2.819, 2.686, 11.401], [3.164, 7.642, 13.128], [2.16, 9.079, 7.91], [0.265, 2.458, 6.949], [9.608, 6.411, 8.732], [4.755, 3.789, 8.501], [6.67, 4.07, 10.319], [3.767, 6.828, 18.927], [0.383, 10.305, 11.341], [3.973, 8.956, 6.101], [5.473, 3.313, 12.694], [6.451, 1.424, 7.021], [8.078, 3.652, 12.503], [0.15, 9.676, 12.872], [10.213, 9.863, 7.579], [0.167, 5.492, 11.35], [9.957, 5.769, 12.784], [1.187, 9.284, 5.502], [5.619, 6.202, 9.406], [0.563, 3.427, 16.266], [9.506, 5.06, 7.833], [9.439, 6.094, 10.337], [2.619, 6.398, 12.28], [5.422, 9.258, 8.42], [1.712, 4.614, 7.559], [3.032, 2.526, 6.827], [6.487, 8.022, 6.37], [5.645, 2.652, 6.309], [4.141, 6.718, 9.812], [9.346, 2.083, 6.283], [3.34, 6.514, 8.4], [2.411, 8.58, 6.374], [6.914, 4.845, 7.568], [3.976, 8.181, 10.509], [8.411, 7.38, 8.106], [0.518, 1.448, 11.29], [7.95, 8.524, 12.562], [1.472, 2.598, 10.617], [0.404, 7.352, 8.503], [8.251, 6.157, 5.784], [1.647, 2.975, 7.581], [6.047, 0.08, 6.217], [6.788, 8.819, 16.322], [5.942, 1.275, 8.554], [6.66, 4.204, 12.001], [10.173, 9.781, 5.958], [5.626, 10.475, 9.454], [8.738, 3.546, 5.799], [4.267, 0.258, 10.259], [0.667, 8.96, 8.523], [2.295, 5.151, 13.264], [9.222, 10.302, 10.97], [2.278, 10.013, 11.823], [4.492, 1.753, 15.578], [1.991, 4.407, 22.095], [8.988, 4.401, 22.101], [0.24, 0.266, 21.804], [0.245, 6.99, 23.197], [7.283, 4.36, 19.14], [7.182, 2.07, 15.288], [7.242, 5.516, 21.817], [3.697, 8.704, 19.43], [7.242, 0.267, 21.81], [5.494, 5.847, 23.628], [0.224, 2.987, 21.613], [3.741, 1.738, 23.196], [5.47, 4.15, 19.959], [1.99, 0.598, 23.614], [2.046, 9.684, 20.062], [5.488, 3.035, 23.581], [0.209, 9.828, 17.355], [2.0, 8.29, 23.56], [3.758, 8.24, 21.608], [0.236, 1.739, 23.196], [7.384, 2.47, 18.119], [3.749, 6.992, 23.196], [3.605, 4.545, 17.751], [8.995, 8.288, 23.574], [4.582, 1.94, 18.09], [1.995, 5.851, 23.62], [1.983, 3.037, 23.563], [5.495, 9.652, 22.092], [2.018, 5.853, 18.186], [8.991, 0.592, 23.621], [3.744, 0.267, 21.802], [5.499, 8.289, 23.571], [7.186, 8.285, 19.312], [5.973, 2.731, 16.745], [5.494, 4.402, 22.104], [0.981, 4.983, 16.61], [3.662, 3.256, 19.336], [0.511, 7.993, 14.963], [3.047, 1.079, 16.819], [5.486, 0.592, 23.619], [10.002, 0.934, 19.291], [10.121, 2.904, 17.489], [7.239, 1.738, 23.203], [8.884, 9.117, 19.918], [8.99, 9.652, 22.094], [1.071, 7.645, 18.461], [8.998, 5.845, 23.625], [3.749, 2.988, 21.615], [7.525, 9.66, 17.543], [3.746, 5.514, 21.812], [0.234, 9.424, 19.293], [2.432, 10.088, 15.361], [5.525, 9.306, 19.908], [7.929, 8.07, 15.415], [8.982, 3.036, 23.579], [7.237, 2.985, 21.618], [1.993, 9.656, 22.088], [7.439, 6.371, 19.13], [0.241, 5.513, 21.811], [0.253, 2.73, 19.479], [2.103, 2.006, 18.804], [1.698, 8.626, 16.538], [9.139, 4.063, 19.898], [5.86, 9.514, 15.181], [1.865, 4.415, 19.797], [9.378, 9.045, 14.354], [1.762, 2.38, 16.089], [0.239, 8.238, 21.611], [7.247, 6.992, 23.203], [4.813, 6.184, 16.969], [7.248, 8.237, 21.613], [7.526, 0.57, 12.852], [8.917, 0.925, 17.277], [8.857, 2.202, 13.796], [2.836, 6.926, 16.564], [0.621, 5.428, 14.402], [9.329, 0.304, 15.15], [10.274, 3.605, 14.857], [5.578, 0.942, 13.86], [8.297, 6.599, 12.032], [3.195, 9.667, 17.734], [3.691, 3.956, 12.367], [6.556, 5.843, 12.364], [5.154, 6.39, 15.111], [1.998, 9.248, 13.605], [5.519, 7.709, 13.55], [0.748, 9.432, 10.022], [4.75, 9.711, 12.626], [6.244, 4.661, 17.234]]}, "structure_after_r2SCAN": {"cell_angstrom": [10.5, 10.5, 29.0], "elements": "O O O O O O Si Si Si O O O Si O Si Si Si Si O O O O O Si O O O Si O O Si O O O Si O O O Si O O Si O O O O O Si Si O Si O O O O O Si O O Si O Si O Si Si Si O O Si O O O O Hf Hf O Hf Hf O O Hf O O O Hf O O O O O O O Hf O Hf O O O O O Hf Hf O O O Hf Hf Hf O Hf O Hf O O O Hf O Hf O O O O O Hf O O O O O Hf O O Hf O Hf O O O Hf O O Hf Hf O O Y Y O Mg O O Y Mg O Mg O O Mg Y O O O", "tags": "110011000000110100011000011101011011011011000001000010111000010101010111122221121222212121222121212221222112111121121212212111122212111111112212111111111111111111", "positions_angstrom": [[1.332, 6.58, 11.239], [3.744, 5.746, 11.133], [2.245, 6.961, 6.159], [9.739, 0.756, 5.372], [0.57, 4.004, 10.765], [6.749, 9.886, 10.44], [4.377, 3.445, 6.94], [8.325, 4.834, 6.721], [2.793, 5.748, 7.087], [3.972, 4.904, 6.308], [1.731, 2.239, 9.01], [9.006, 8.667, 5.7], [3.741, 9.627, 11.243], [5.944, 7.618, 17.136], [6.05, 4.673, 8.948], [7.904, 9.889, 11.554], [5.438, 9.182, 6.777], [8.047, 7.608, 6.497], [8.058, 1.578, 7.143], [2.79, 2.658, 11.42], [3.155, 7.587, 13.033], [2.16, 9.079, 7.91], [0.265, 2.458, 6.949], [9.608, 6.411, 8.732], [4.755, 3.789, 8.501], [6.69, 4.015, 10.272], [3.805, 6.582, 18.659], [0.397, 10.289, 11.286], [3.973, 8.956, 6.101], [5.494, 3.204, 12.628], [6.451, 1.424, 7.021], [8.1, 3.569, 12.413], [0.138, 9.568, 12.757], [10.213, 9.863, 7.579], [0.156, 5.45, 11.325], [9.941, 5.728, 12.748], [1.187, 9.284, 5.502], [5.636, 6.2, 9.408], [0.59, 3.247, 15.992], [9.506, 5.06, 7.833], [9.429, 6.063, 10.316], [2.61, 6.328, 12.217], [5.422, 9.258, 8.42], [1.712, 4.614, 7.559], [3.032, 2.526, 6.827], [6.487, 8.022, 6.37], [5.645, 2.652, 6.309], [4.148, 6.703, 9.794], [9.346, 2.083, 6.283], [3.34, 6.514, 8.4], [2.411, 8.58, 6.374], [6.914, 4.845, 7.568], [3.952, 8.173, 10.451], [8.411, 7.38, 8.106], [0.475, 1.439, 11.298], [8.005, 8.437, 12.42], [1.458, 2.576, 10.616], [0.404, 7.352, 8.503], [8.251, 6.157, 5.784], [1.647, 2.975, 7.581], [6.047, 0.08, 6.217], [6.794, 8.601, 16.097], [5.942, 1.275, 8.554], [6.671, 4.111, 11.944], [10.173, 9.781, 5.958], [5.634, 10.472, 9.435], [8.738, 3.546, 5.799], [4.282, 0.272, 10.238], [0.667, 8.96, 8.523], [2.289, 5.097, 13.211], [9.259, 10.235, 10.824], [2.29, 10.051, 11.777], [4.496, 1.603, 15.337], [1.981, 4.132, 21.786], [8.978, 4.126, 21.792], [0.229, -0.009, 21.495], [0.234, 6.716, 22.888], [7.29, 4.146, 18.874], [7.227, 1.881, 15.09], [7.232, 5.241, 21.508], [3.703, 8.463, 19.141], [7.232, -0.008, 21.501], [5.483, 5.572, 23.319], [0.213, 2.712, 21.304], [3.73, 1.463, 22.887], [5.462, 3.923, 19.663], [1.979, 0.323, 23.304], [2.052, 9.452, 19.764], [5.478, 2.76, 23.272], [0.17, 9.527, 17.089], [1.989, 8.016, 23.251], [3.748, 7.965, 21.299], [0.225, 1.464, 22.886], [7.39, 2.262, 17.885], [3.739, 6.718, 22.887], [3.617, 4.303, 17.475], [8.985, 8.013, 23.264], [4.613, 1.692, 17.851], [1.985, 5.576, 23.31], [1.973, 2.762, 23.254], [5.484, 9.378, 21.783], [2.047, 5.626, 17.956], [8.981, 0.318, 23.312], [3.734, -0.008, 21.493], [5.489, 8.014, 23.262], [7.186, 8.051, 19.038], [5.993, 2.532, 16.508], [5.484, 4.127, 21.795], [0.964, 4.796, 16.414], [3.684, 3.003, 19.055], [0.533, 7.731, 14.756], [3.048, 0.9, 16.573], [5.476, 0.317, 23.31], [10.036, 0.709, 19.0], [10.138, 2.669, 17.186], [7.228, 1.464, 22.894], [8.874, 8.899, 19.638], [8.98, 9.377, 21.785], [1.127, 7.417, 18.234], [8.987, 5.57, 23.316], [3.738, 2.713, 21.306], [7.521, 9.443, 17.308], [3.736, 5.24, 21.502], [0.228, 9.186, 19.031], [2.369, 9.937, 15.172], [5.52, 9.065, 19.62], [7.937, 7.837, 15.21], [8.972, 2.761, 23.27], [7.226, 2.711, 21.309], [1.982, 9.382, 21.779], [7.468, 6.149, 18.839], [0.23, 5.238, 21.502], [0.264, 2.508, 19.171], [2.113, 1.768, 18.47], [1.733, 8.411, 16.325], [9.15, 3.827, 19.602], [5.879, 9.317, 14.969], [1.868, 4.148, 19.516], [9.4, 8.835, 14.208], [1.812, 2.235, 15.793], [0.228, 7.963, 21.302], [7.236, 6.718, 22.894], [4.819, 5.949, 16.702], [7.238, 7.962, 21.304], [7.571, 0.491, 12.688], [8.886, 0.716, 17.04], [8.942, 2.061, 13.59], [2.834, 6.689, 16.315], [0.62, 5.442, 14.366], [9.318, 0.102, 14.948], [10.311, 3.481, 14.6], [5.623, 0.861, 13.646], [8.283, 6.491, 11.983], [3.237, 9.449, 17.458], [3.693, 3.867, 12.442], [6.548, 5.742, 12.293], [5.112, 6.164, 14.842], [1.972, 9.139, 13.452], [5.485, 7.599, 13.378], [0.834, 9.425, 10.003], [4.762, 9.63, 12.524], [6.269, 4.458, 16.97]]}, "run_times": ["melt and quench of 2 cells with the learned potential PET-MAD, 64 runs (162 atoms): 3,751 to 5,517 s each on 4 vCPUs (AMD EPYC).", "r²SCAN relaxation, 128 runs (162 atoms): 134 to 1,151 s each on 16 vCPUs (AMD EPYC, Intel Xeon).", "HSE06 single point, 4 runs (162 atoms): 426 to 586 s each on 16 vCPUs (AMD EPYC)."]}